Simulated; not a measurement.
{"formula": "Rb2K2P3", "space_group": "Cmcm", "property": "effective masses", "method": {"name": "r²SCAN+rVV10 without spin–orbit coupling or phonons, as the bare bands' conductivity masses, averaged over each edge's carriers at 300 K", "program": "The DFT code and BoltzTraP2 26.3.1", "known_error": "We have no test on magnets, whose masses depend strongly on the functional."}, "notes": ["A carrier's mass is the harmonic mean over directions.", "The distance to the next band is the least at one k-point, among the states within 0.1 eV of the edge.", "The moments are held in their order, which a real crystal may have lost at 300 K. Another order, even of nearly the same energy, can halve or double a heavy mass.", "The remaining notes are on the crystal's structure and ground state.", "r²SCAN+rVV10 can choose the wrong magnetic order, or give one to a crystal that really has none."], "caution": "Some of these results are doubtful; see the notes after them.", "values": {"electron_mass_mₑ": 0.81, "electron_masses_by_direction_mₑ": {"along a": 0.36, "along c": 1.1, "along b": 24}, "electron_density_of_states_mass_mₑ": 1.6, "effective_density_of_conduction_states_at_300_K_per_cm3": 5.1e+19, "distance_to_the_next_conduction_band_of_its_spin_eV": 0.07, "hole_mass_mₑ": 2.3, "hole_masses_by_direction_mₑ": {"along c": 1.1, "along a": 3.5, "along b": 6.8}, "hole_density_of_states_mass_mₑ": 2.4, "effective_density_of_valence_states_at_300_K_per_cm3": 9.3e+19, "distance_to_the_next_valence_band_of_its_spin_eV": 0.09}, "structure": {"cell": {"a": 5.017, "b": 11.744, "c": 14.953}, "sites": [["Rb", "8f", 0, 0.3033, 0.1108], ["K", "4a", 0, 0, 0], ["K", "4c", 0, 0.0138, 0.25], ["P", "4c", 0, 0.7016, 0.25], ["P", "8f", 0, 0.3945, 0.6253]], "relaxed_in": "r²SCAN+rVV10", "starting_structure": "a calculated one, made by putting other elements into a structure from the Materials Project or the Crystallography Open Database and relaxing it with the learned potential PET-OMat"}, "ground_state": {"method": "r²SCAN+rVV10", "program": "dft", "energy_above_hull_meV_per_atom": 7, "magnetic_order": "antiferromagnetic"}, "notes_on_the_results": {"notes": ["The gap of these bands, 0.28 eV, is well under HSE06's, 0.71, so their edges may be other states than the real ones, or have other shapes.", "The magnetic cell is twice as large as the crystal's primitive cell. That folds the bands, so the next band can be the same one, brought from another wavevector.", "The remaining notes are on the crystal's structure and ground state.", "In r²SCAN+rVV10, a gap as narrow as this crystal's is often half the real one, or less."]}, "run_times": {"this_property": ["r²SCAN+rVV10 single point with band energies, 7 runs (28 atoms, 48 k-points, spin-polarised): from 29 s (bands at 2 k-points) to 3.7 min (bands at 320 k-points) on 16 vCPUs (Intel Xeon), summing to 14 min.", "BoltzTraP2, band interpolation and Boltzmann transport (28 atoms, 8 bands, 498 irreducible k-points): 9 s on 4 vCPUs (AMD EPYC).", "Together these used 3.7 vCPU-hours."]}}